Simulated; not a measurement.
{"step": "Zr(cyclo[C(CH3)CHCCHCH])* → Zr* + cyclo[C(CH3)CHCCHCH]*", "face": "D0₂₃-ZrAl₃(110)", "about": "Part of a network of reactions for the thermal atomic layer deposition of ZrAl3 on itself. The slab was cut from the crystal at rev-vdW-DF2's lattice (a = 4.007, c = 17.296 Å), and is 8.6 Å thick, with its lowest 57% of atoms held and Al outermost. In rev-vdW-DF2 it had the lowest surface energy of 26 endings of 5 low-index faces that aren't polar, each in its smallest cell, at chemical potentials midway between those of the film's equilibria with its two neighbouring solids. In rev-vdW-DF2's tests of this slab with Cl, CO and an adatom, a finer k-mesh than the energies' moved an energy of adsorption by up to 0.03 eV (1.9%), a wider cell (where the site was the same) by 0.01 eV (0.7%), and more held layers by 0.05 eV (3.6%), where the percentages are of those energies' mean size. The film is taken to be this form of the crystal, though it may grow in another, or be amorphous.", "method": "Plane-wave PAW DFT in our DFT code. rev-vdW-DF2 made the structures and vibrations, from starts that learned potentials proposed, and r²SCAN+rVV10, optB88-vdW and RPBE are single points on those structures. optB88-vdW is close kin to rev-vdW-DF2, so their agreement shows little, and RPBE has no dispersion, so it binds large fragments too weakly. A star marks what is adsorbed. Each fragment is alone in its cell on a clean face, where a film that grows is crowded and rough. Energies are electronic, with no zero-point energy unless they say so. The slab is Al66Zr18, with its lowest 48 atoms held, in a cell of 1.47 nm² by 27.5 Å, with a dipole correction. Its k-mesh is 2×2 shifted for structures and 3×3 shifted for energies, which are extrapolated from a Gaussian smearing of 0.2 eV. Each energy had a search for lower electronic states. rev-vdW-DF2's also tested for a magnet, and the other methods have spin only where it found one. Wavenumbers are with the slab held still, so by the reduced mass the stretch of a bond to one of its atoms is too low, by up to about half where that atom is much the lighter. Reactants and products are each at their lowest found, and apart, from runs that aren't among those timed here. Atoms count as bonded within 1.22 times the sum of their covalent radii plus 0.1 Å, and hollows of different stacking aren't told apart.", "search": "The learned potential PET-MAD began 32 scans, and refined the lowest, which it also tried at 24 other places. Another learned potential climbed from 32 copies of the lowest tops. DFT tried 3 of the lowest paths, and a lower one may exist. Moves between sites and conformers are taken to be faster than the step. One calculator jumped between all these structures, which is the likely cause of any warning on its trajectory's energy.", "known_errors": ["Against 15 barriers of small molecules on Ru, Rh, Ir and NiAl, derived from measurements (three are those of functionals that match molecular beams, one of them RPBE), the mean absolute error was 0.41 eV (46% of the mean size) in rev-vdW-DF2, 0.50 (55%) in r²SCAN+rVV10, 0.35 (39%) in optB88-vdW and 0.16 (18%) in RPBE. On average rev-vdW-DF2 put the 7 from the gas 0.56 eV (77%) too low, the 5 splittings on the surface 0.29 eV (31%) too low and the 3 recombinations 0.28 eV (22%) too high. In rev-vdW-DF2, 29 differences between them of over 0.2 eV (0.87 on average) were 58% off, and 86% had the right sign. So rev-vdW-DF2 missed our pass mark (0.2 eV and 25%, with differences under 50% off and 85% right in sign). RPBE met it. Trends between faces are barely tested. No measured case had a halogen, a precursor or a large ligand, or was on Mo or a silicide.", "In all 26 whole reactions that were checked against tabulated enthalpies (of metal halides, carbonyls and RuO₄), all four methods put the way from the gaseous precursor to the film too far uphill, by a mean 1.6 to 1.9 eV a molecule (47% to 57% of the mean size). Their spread doesn't show this error, and how it's shared among the steps is unknown.", "A random 162 steps were searched again on PET-MAD alone, about three times as hard and from another seed. In rev-vdW-DF2 its top was over 0.1 eV lower (about 14% of a typical barrier) in 24, and that much higher in 11. Only 10 of the lower ones were converged saddles that lead to the products, and those were at most 0.5 eV lower.", "As a test of the program alone, VASP made r²SCAN+rVV10 single points on the same structures for 1099 steps of smaller fragments without spin. Its barriers differed from our DFT code's by a mean 0.004 eV (0.6% of their mean size), and by at most 0.03."], "outcome": "The top is a saddle that was converged on DFT's forces, with a negative curvature along its mode. DFT relaxations from its two sides gave the structures before and after it. Those could stop at 0.05 eV/Å, so either may be a shelf and no true minimum.", "top_above_the_reactants_eV": {"rev-vdW-DF2": 2.35, "r²SCAN+rVV10": 2.43, "optB88-vdW": 2.3, "RPBE": 2.35, "range": "0.13 eV, 6% of their mean size (0.13 eV without RPBE)"}, "reaction_energy_eV": {"rev-vdW-DF2": 1.67, "r²SCAN+rVV10": 1.75, "optB88-vdW": 1.62, "RPBE": 1.58, "range": "0.17 eV, 10% of their mean size (0.13 eV without RPBE)", "signs": "agree"}, "rates": {"about": "By transition-state theory, at kT/h over the highest in free energy of the top and the two sides, with no tunnelling, diffusion or count of equivalent paths. Where two fragments meet, a constant is per site, and is to be multiplied by both coverages. The adsorbate's atoms vibrate harmonically on a rigid slab, with imaginary modes and those under 50 cm⁻¹ raised to that, which understates the entropy of what is loosely bound.", "°C": [200, 300, 400], "forward": {"rev-vdW-DF2_zero_point_change_to_the_top_eV": -0.06, "rev-vdW-DF2_prefactor_over_the_top_at_300_°C_per_s": "1.3e+13", "log10_rate_constant_per_s": {"rev-vdW-DF2": [-11.3, -7.0, -4.0], "r²SCAN+rVV10": [-12.1, -7.7, -4.5], "optB88-vdW": [-10.8, -6.6, -3.6], "RPBE": [-11.3, -7.0, -4.0], "range": [1.3, 1.1, 0.9], "range_without_RPBE": [1.3, 1.1, 0.9]}}, "backward": {"rev-vdW-DF2_zero_point_change_to_the_top_eV": -0.03, "rev-vdW-DF2_prefactor_over_the_top_at_300_°C_per_s": "2.0e+12", "log10_rate_constant_per_s": {"rev-vdW-DF2": [5.4, 6.6, 7.5], "r²SCAN+rVV10": [5.3, 6.6, 7.4], "optB88-vdW": [5.3, 6.5, 7.4], "RPBE": [4.4, 5.8, 6.8], "range": [1.0, 0.8, 0.7], "range_without_RPBE": [0.1, 0.1, 0.1]}}}, "in_rev-vdW-DF2": {"apart": {"Zr(cyclo[C(CH3)CHCCHCH])*": "Zr to 5 Al and 1 Zr; C to 1 Al", "Zr*": "Zr to 5 Al and 2 Zr", "cyclo[C(CH3)CHCCHCH]*": "C to 1 Al; C to 2 Al"}, "along_the_path": {"before": {"eV_against_the_top_on_the_structures_mesh": -1.72, "parting_Zr1–C7_Å": 2.5, "bonded": "Zr to 5 Al and 1 Zr; C to 2 Al and 1 Zr; C to 1 Al"}, "top": {"eV_against_the_top_on_the_structures_mesh": 0.0, "parting_Zr1–C7_Å": 3.55, "bonded": "Zr to 5 Al and 1 Zr; C to 1 Al; C to 2 Al and 1 Zr"}, "after": {"eV_against_the_top_on_the_structures_mesh": -0.26, "parting_Zr1–C7_Å": 4.68, "bonded": "Zr to 5 Al and 1 Zr; C to 1 Al; C to 2 Al and 1 Zr"}}, "at_the_top": {"bonds_to_the_slab_Å": {"Zr1–Al(s)": [2.69, 2.8, 2.82, 2.83, 2.89], "Zr1–Zr(s)": [3.77], "C7–Al(s)": [2.35], "C9–Al(s)": [2.06, 2.08], "C9–Zr(s)": [2.71]}, "own_bonds_Å": {"C2–C6": 1.5, "C6–C7": 1.4, "C7–C9": 1.52, "C9–C10": 1.44, "C6–C12": 1.42, "C10–C12": 1.39}, "bader_charge_e": -0.95, "bader_charges_e": {"Zr1": 0.62, "C2": 0.04, "C6": -0.03, "C7": -0.34, "C9": -1.16, "C10": -0.05, "C12": -0.06}, "work_function_eV": {"clean": 4.21, "with_it": 3.73}, "d_band_centre_of_the_bonded_atoms_when_clean_eV": 1.24, "largest_move_of_a_slab_atom_Å": 0.44, "wavenumbers_cm-1": "61i 51 90 103 103 109 148 175 197 213 316 341 570 602 612 698 761 820 874 902 941 969 1014 1060 1117 1187 1249 1338 1363 1404 1430 1451 1491 2928 2972 2987 3002 3093 3117", "structure_Å": "Zr1 0.00 0.00 1.15; C2 -1.89 -3.01 4.19; H3 -2.52 -3.81 4.62; H4 -1.34 -2.55 5.03; H5 -2.56 -2.26 3.76; C6 -0.95 -3.56 3.16; C7 -1.04 -3.34 1.78; H8 -1.76 -2.66 1.31; C9 0.06 -4.10 1.06; C10 0.74 -4.75 2.16; H11 1.59 -5.42 2.04; C12 0.14 -4.43 3.37; H13 0.46 -4.80 4.35; Zr(s) 2.00 1.86 -1.45; Al(s) -0.08 -0.06 -1.54; Al(s) 0.72 -2.46 0.02; Al(s) 2.58 -0.54 0.15; Al(s) -0.59 2.44 -0.15; Al(s) -2.54 0.37 -0.18; Al(s) -1.61 -4.87 0.08; Zr(s) 0.93 -5.00 -1.35"}}, "run_times": ["a search for a fragment's poses with the learned potential PET-MAD (97 atoms): 834 s on 16 vCPUs (Intel Xeon).", "a search for a step's saddles with the learned potential PET-MAD (97 atoms): 2,682 s on 16 vCPUs (AMD EPYC).", "rev-vdW-DF2 search for a saddle and its ends in our DFT code, with the learned potential PET-MAD choosing the steps, 2 runs (97 atoms): 664 to 1,117 s each on 16 vCPUs (AMD EPYC, Intel Xeon).", "rev-vdW-DF2 relaxation of a slab in our DFT code (84 atoms): 34 s on 16 vCPUs (Intel Xeon).", "rev-vdW-DF2 single point on a slab in our DFT code, with a search for lower electronic states, 3 runs (84 to 97 atoms): 20 to 369 s each on 16 vCPUs (AMD EPYC, Intel Xeon).", "r²SCAN+rVV10 single point on a slab in our DFT code, with a search for lower electronic states, 2 runs (84 to 97 atoms): 112 to 264 s each on 16 vCPUs (AMD EPYC, Intel Xeon).", "optB88-vdW single point on a slab in our DFT code, with a search for lower electronic states, 2 runs (84 to 97 atoms): 47 to 71 s each on 16 vCPUs (AMD EPYC).", "RPBE single point on a slab in our DFT code, with a search for lower electronic states, 2 runs (84 to 97 atoms): 30 to 41 s each on 16 vCPUs (AMD EPYC).", "searches for saddles and their ends with a learned potential, and not DFT (97 atoms): 14 s on one shared H100.", "rev-vdW-DF2 force constants of an adsorbate by finite differences in our DFT code, 3 runs (97 atoms): 681 to 1,455 s each on 16 vCPUs (Intel Xeon)."]}